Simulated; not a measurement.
{"formula": "V7S8", "space_group": "P3_121", "property": "magnetic ordering temperature, exchange couplings and magnons", "method": {"name": "r²SCAN linear response, with a classical Monte Carlo", "program": "The DFT code and UppASD 6.0.2", "known_error": "On insulators it came within a fifth of the measured ordering temperature for 10 of 16 in our first test, but within a quarter for only 3 of 11 in a second, where it gave 0.5 to 5 times the measured one."}, "notes": ["These values belong to the calculated collinear order, which may well not be the real one, and another order would have others.", "The spins are turned slightly, with all the electrons free to relax, and the energy is mapped on E = −Σ J e·e over pairs of unit vectors, so a positive J favours parallel spins.", "The response is on a k-mesh of 72 points, with 462 empty bands and a smearing of 0.1 eV.", "The model leaves out anisotropy, which can hold a collinear order against a small gain.", "The Curie–Weiss temperature is much rougher than an ordering temperature, and can have the wrong sign where couplings compete.", "The spins' sizes are as the DFT code shares out the whole cell's spin among its atoms, which gives them much of what they induce around them.", "A coupling's neighbours are the number of such pairs that an atom of its first site has, on average.", "With the same couplings, quantum spins S would have mean-field and Curie–Weiss temperatures (S + 1)/S times as large as these classical ones.", "An element's sites are numbered as they come in the structure.", "The remaining notes are on the crystal's structure and ground state.", "A non-collinear magnetic order, of which none was calculated, may be lower.", "r²SCAN can choose the wrong magnetic order, or give one to a crystal that really has none."], "caution": "Some of these results are doubtful; see the notes after them.", "values": {"curie_temperature_K": null, "mean_field_temperature_K": null, "curie_weiss_temperature_K": -609, "model_keeps_the_order": false, "magnon_bandwidth_meV": null, "mean_spins_as_shares_of_the_whole_spin_μB": {"V1": 2.13, "V2": 2.13, "V3": 2.3, "V4": 2.31, "V5": 2.18}, "chief_couplings": [{"pair": "V1–V3", "distance_Å": 2.89, "neighbours": 1, "spins": "opposed", "J_meV": -53.8}, {"pair": "V1–V3", "distance_Å": 2.89, "neighbours": 0.333, "spins": "opposed", "J_meV": -37.5}, {"pair": "V1–V3", "distance_Å": 2.89, "neighbours": 0.667, "spins": "parallel", "J_meV": 3.9}, {"pair": "V4–V5", "distance_Å": 2.92, "neighbours": 1, "spins": "33% opposed", "J_meV": {"from": -67.7, "to": 48.8}}, {"pair": "V2–V4", "distance_Å": 2.93, "neighbours": 0.333, "spins": "opposed", "J_meV": -69.4}, {"pair": "V2–V4", "distance_Å": 2.93, "neighbours": 0.333, "spins": "opposed", "J_meV": -36.7}, {"pair": "V2–V4", "distance_Å": 2.93, "neighbours": 1.33, "spins": "75% opposed", "J_meV": -9.0}, {"pair": "V1–V2", "distance_Å": 3.18, "neighbours": 0.667, "spins": "opposed", "J_meV": -91.2}, {"pair": "V1–V2", "distance_Å": 3.18, "neighbours": 0.333, "spins": "opposed", "J_meV": -56.0}, {"pair": "V1–V5", "distance_Å": 3.34, "neighbours": 0.333, "spins": "opposed", "J_meV": -69.7}, {"pair": "V1–V5", "distance_Å": 3.34, "neighbours": 1.67, "spins": "40% opposed", "J_meV": -40.3}, {"pair": "V2–V5", "distance_Å": 3.35, "neighbours": 2, "spins": "half opposed", "J_meV": {"from": -65.4, "to": -21.3}}, {"pair": "V3–V4", "distance_Å": 3.45, "neighbours": 2, "spins": "83% opposed", "J_meV": {"from": -43.5, "to": -30.5}}, {"pair": "V4–V4", "distance_Å": 3.49, "neighbours": 2, "spins": "33% opposed", "J_meV": {"from": -47.4, "to": -16.0}}]}, "structure": {"cell": {"a": 6.981, "c": 17.282}, "sites": [["V", "3a", 0.0212, 0, "1/3"], ["V", "3a", 0.4771, 0, "1/3"], ["V", "3b", 0.0065, 0, "5/6"], ["V", "6c", 0.0034, 0.5045, 0.836], ["V", "6c", 0.0052, 0.5137, 0.3283], ["S", "6c", 0.1665, 0.3343, 0.2518], ["S", "6c", 0.1686, 0.3359, 0.9198], ["S", "6c", 0.1659, 0.8323, 0.2452], ["S", "6c", 0.3324, 0.6627, 0.7487]], "relaxed_in": "r²SCAN", "starting_structure": "a calculated one from the Alexandria database"}, "ground_state": {"method": "r²SCAN", "program": "dft", "energy_above_hull_meV_per_atom": 9, "magnetic_order": "ferrimagnetic", "kind_of_order_is_decided_in_this_method": false}, "notes_on_the_results": {"notes": ["In this calculation it has a gap of only 0.09 eV. That is judged on a k-mesh, between whose points so narrow a gap may close. Its k-mesh is coarser than usual, since the response on the usual one is too large for what a run is given here, so the couplings are less well converged.", "All of one atom's couplings add up to: V1 +167, V2 +167, V3 +165, V4 +72.3, V5 +81.7 meV. In such a sum each counts as positive where it favours this order. The model fades them out between 7 and 14 Å, and each sum is of the faded ones, though the chief couplings are given whole. Couplings that aren't listed change these sums markedly. Pairs that the crystal's symmetry relates have different couplings in this order, which no Heisenberg model on a rigid lattice would give. One cause may be that the order strains the cell, so that the pairs' lengths differ from those listed by up to 0.17 Å. The couplings are therefore averaged, and then add up to: V1 +117, V2 +117, V3 +106, V4 +40.9, V5 +46.0 meV. In the model, parallel spins lie 117 meV per spin above this order, with the structure held.", "Cooled in UppASD, the model ends in a spiral or canted state, 17 meV per spin below this order. That gain is 31.1% of the cooled state's energy. In that state the V1–V5 pairs at 3.34 Å that are parallel in this order have a mean cosine of −0.52, and the V4–V4 pairs at 3.49 Å that are parallel in this order have a mean cosine of −0.32. That is for the averaged couplings. With those that were calculated, a small turn lowers this order's energy markedly, so a canted state or another order may lie lower.", "In a classical Monte Carlo (UppASD) the cooled state orders at 112 K, against 497 K in mean field. Since that state isn't the collinear order that was calculated, neither of its temperatures is given as a value. Couplings from small turns may not hold so far from the calculated order, so they suggest only that turning some spins would lower it. In a ferrimagnet the Curie–Weiss temperature describes only the susceptibility far above the transition, and says little about the transition itself.", "The remaining notes are on the crystal's structure and ground state.", "The magnetic order is undecided, since the lowest states are too close to rank with confidence.", "In its magnetic order, a distortion strains the crystal by up to 0.4% and shifts atoms by up to 0.09 Å, which is averaged out in the structure that is given.", "Calculated moments can open a gap as narrow as this crystal's in one that is really a metal, as r²SCAN's do in TaSe₂, though a real gap may also be wider."]}, "run_times": {"this_property": ["r²SCAN single point (45 atoms, 24 k-points, spin-polarised, light settings): 26 s on 16 vCPUs (Intel Xeon).", "r²SCAN single point with exchange couplings, out of memory (45 atoms, 140 k-points, spin-polarised): 48 s on 16 vCPUs (Intel Xeon).", "r²SCAN single point with exchange couplings (45 atoms, 72 k-points, spin-polarised): 4.8 h on 32 vCPUs (Intel Xeon).", "UppASD, classical Heisenberg Monte Carlo temperature scan with the model's ground state (21 spins and 3,570 couplings per cell, supercells of some thousands of spins): 97 s on 16 vCPUs (Intel Xeon).", "Together these used 155 vCPU-hours."]}}